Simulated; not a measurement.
{"formula": "Ba3Sb2O8", "space_group": "R-3m", "property": "elastic stiffness", "method": {"name": "r²SCAN, from the stresses under strains of about 1% with the atoms relaxed, at 0 K", "program": "dft", "known_error": "In our tests of r²SCAN on semiconductors and insulators without moments, the bulk modulus was typically 6% from the measured one (167 crystals), and the shear modulus 4%, mostly too high (57)."}, "notes": ["The constants are the independent ones, in Voigt's notation, with x along a and y in the plane of a and b.", "The first three moduli are a polycrystal's, as Hill's means of Reuss's and Voigt's bounds, and they give the sound speeds and the Debye temperature. The hydrostatic bulk modulus is a single crystal's, in the limit of zero pressure. The minimum conductivity is Cahill's estimate of what vibrations alone would carry in the same solid fully disordered, at high temperature, and isn't the crystal's.", "An elastically stable crystal can still have unstable vibrations.", "The values leave out spin–orbit coupling.", "The remaining notes are on the crystal's structure and ground state.", "The gap in r²SCAN is typically 20 to 30% too narrow, by our tests."], "values": {"bulk_modulus_GPa": 73.2, "shear_modulus_GPa": 29.8, "young_modulus_GPa": 78.6, "poisson_ratio": 0.32, "elastically_stable": true, "elastic_constants_GPa": {"C11": 100, "C12": 41.8, "C13": 57.3, "C33": 177, "C44": 25.6, "C14": -4.1}, "density_g_per_cm3": 5.7, "hydrostatic_bulk_modulus_GPa": 69.6, "bulk_modulus_bounds_GPa": [69.6, 76.7], "shear_modulus_bounds_GPa": [28.7, 30.8], "universal_anisotropy_index": 0.48, "bulk_over_shear_modulus": 2.46, "young_moduli_along_x_y_z_GPa": [74.1, 74.1, 131], "linear_compressibilities_along_x_y_z_per_TPa": [6.44, 6.44, 1.48], "longitudinal_sound_speed_km_per_s": 4.45, "transverse_sound_speed_km_per_s": 2.28, "mean_sound_speed_km_per_s": 2.56, "debye_temperature_K": 293, "minimum_lattice_thermal_conductivity_W_per_m_K": 0.74}, "structure": {"cell": {"a": 6.07, "c": 21.451}, "sites": [["Ba", "3a", 0, 0, 0], ["Ba", "6c", 0, 0, 0.2004], ["Sb", "6c", 0, 0, 0.4059], ["O", "6c", 0, 0, 0.3186], ["O", "18h", 0.1646, 0.8354, 0.1017]], "relaxed_in": "r²SCAN", "starting_structure": "a calculated one, made by putting other elements into a structure from the Materials Project or the Crystallography Open Database and relaxing it with the learned potential PET-OMat"}, "ground_state": {"method": "r²SCAN", "program": "dft", "energy_above_hull_meV_per_atom": 60, "magnetic_order": "none"}, "run_times": {"this_property": ["r²SCAN relaxation in a fixed cell for the elastic constants, 4 runs (13 atoms, 108 k-points, 5 steps): 8 to 15 s each on 16 vCPUs, summing to 45 s.", "r²SCAN relaxation in a fixed cell for the elastic constants (13 atoms, 108 k-points, 3 steps): 9 s on 4 vCPUs (AMD EPYC).", "Together these used 13 vCPU-minutes."]}}